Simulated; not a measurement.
{"formula": "Pb(OH)Cl", "space_group": "C2/m", "property": "point defect", "of": {"defect": "N on O's site"}, "method": {"name": "HSE06 supercell at one k-point, with the atoms held where r²SCAN+rVV10 left them after a search in PBEsol, and corrected for its size", "program": "VASP 6.6.1, with our DFT code for the band gap and the permittivities, and pydefect 0.10.1 for the correction"}, "notes": ["Charges from +3 to −3 were calculated, in a supercell of 64 atoms whose images lie 10.8 Å apart. There, at one mean-value k-point, away from Γ, VASP relaxed 22 defect structures with PBEsol, and then, with r²SCAN+rVV10, the best at each charge that the defect held. A relaxation stops, often at its first step in the second functional, once it is predicted to gain under 4 meV more in the first or 8 meV in the second, and that gain is counted. One that runs out of steps may have up to 50 meV left. The size correction (after Kumagai and Oba) uses a static permittivity of 15 to 27 by axis.", "Only the nearest neighbours are listed, so longer bonds may be left out.", "In such a compound of Pb, HSE06's gap may be too wide as well as too narrow, and the levels' depths err with it.", "The remaining notes are on the crystal's structure and ground state.", "The gap in r²SCAN+rVV10 is typically 20 to 30% too narrow, by our tests.", "With spin–orbit coupling a gap in r²SCAN+rVV10 is usually too narrow, so it needn't be nearer the real one than the gap without."], "caution": "Some of these results are doubtful; see the notes after them.", "values": {"host_band_gap_eV": 3.78, "stable_charges": [2, 1, -1], "transition_levels": [{"charges": "+2/+1", "above_valence_band_eV": 1.01, "below_conduction_band_eV": 2.78}, {"charges": "+1/-1", "above_valence_band_eV": 1.3, "below_conduction_band_eV": 2.48}]}, "structure": {"cell": {"a": 10.811, "b": 3.996, "c": 7.202, "beta": 117.46}, "sites": [["Pb", "4i", 0.1716, 0, 0.2379], ["O", "4i", 0.2002, 0, 0.5875], ["H", "4i", 0.1177, 0, 0.6078], ["Cl", "4i", 0.4334, 0, 0.1928]], "relaxed_in": "r²SCAN+rVV10", "starting_structure": "a measured one from the Crystallography Open Database"}, "ground_state": {"method": "r²SCAN+rVV10", "program": "our DFT code", "energy_above_hull_meV_per_atom": 0, "magnetic_order": "none"}, "repeats": [{"of": "the study of a defect in HSE06", "report": ["Our DFT code repeated one HSE06 run for each charge that counts, on the structure that was picked from VASP's runs, with its own PAW files. Counting from the valence-band top, it has (+2/+1) at 1.02 eV (1.01 eV); (+1/−1) at 1.30 eV (1.30 eV). VASP's values are in brackets. The gap, the step from the supercell's k-point to the true valence-band top and the permittivity weren't repeated. Our DFT code's orbitals weren't examined, so VASP's runs decide which states count."], "run_times": {"this_calculation": ["Our DFT code, HSE06 single point, 6 runs (64 atoms, 1 k-point): from 61 s (charged cell) to 2.1 min (spin-polarised, charged cell) on 16 vCPUs, summing to 8.0 min.", "pydefect, finite-size charge corrections, 4 runs: 2 s each on 4 vCPUs (Intel Xeon), summing to 8 s.", "Our DFT code, r²SCAN+rVV10 single point with band energies (8 atoms, 144 k-points, bands at 26 k-points): 9 s on 4 vCPUs (Intel Xeon).", "Together these used 2.1 vCPU-hours."]}}], "notes_on_the_results": {"notes": ["VASP then ran HSE06 on five of the defect's structures and on the perfect cell, with the atoms held. Those are the states that were stable in r²SCAN or might become so, and the hybrid hasn't tested any other charge. The valence-band top is the perfect cell's highest level, moved by r²SCAN's step from its k-point to the true top, and the gap of 3.8 eV is HSE06's by our DFT code. These values leave out spin–orbit coupling, which narrows the ground state's gap by 0.29 eV.", "As the Fermi level rises through the gap, the defect's charge goes from +2 to +1, then −1. (+2/+1) lies 1.01 eV above the valence-band top and 2.78 eV below the conduction-band bottom. (+1/−1) lies 1.30 eV above the valence-band top and 2.48 eV below the conduction-band bottom. It takes more than one electron at once (negative U), and there the charge 0 lies 0.18 eV higher.", "Counting from the valence-band top, the study from r²SCAN+rVV10's energies, in the same gap, has (+2/+1) at 0.94 eV; (+1/0) at 1.10 eV; (0/−1) at 1.14 eV.", "At a charge of −1, it has 1 H at 1.02 Å, where O had 1 H at 0.97 Å. At a charge of +1, it has 1 H at 1.03 Å, where O had 1 H at 0.97 Å, and lies 1.4 Å off the site, and one H atom has moved 2.1 Å off its site. At a charge of +2, with one unpaired electron and 58% of the atoms' spin on one N, it has 1 H at 1.04 Å, where O had 1 H at 0.97 Å, and lies 1.6 Å off the site, and one H atom has moved 2.2 Å off its site.", "At a charge of +2, HSE06 leaves a force of 0.9 eV/Å, net of any in the perfect cell, on an atom, so that state might gain up to some tenths of an eV by relaxing."], "on_the_method": {"known_error": "Only two deep acceptors' levels were checked, which were 0.06 and 0.13 eV deeper than measured."}}, "run_times": {"this_property": ["Our DFT code, r²SCAN single point, 2 runs (8 atoms): 6 s (72 k-points) and 9 s (288 k-points) on 4 vCPUs (AMD EPYC).", "Our DFT code, r²SCAN single point with band energies, 3 runs (8 atoms, 72 k-points): from 7 s (bands at 29 k-points) to 11 s (bands at 150 k-points) on 4 vCPUs (AMD EPYC), summing to 25 s.", "Our DFT code, HSE06 single point with band energies (8 atoms, 36 k-points, bands at 2 k-points): 16 s on 16 vCPUs (AMD EPYC).", "Our DFT code, r²SCAN single point with band energies (8 atoms, 144 k-points, bands at 4 k-points): 9 s on 4 vCPUs (AMD EPYC).", "Our DFT code, r²SCAN DFPT Γ-point phonons, permittivity and Born charges with their ground state (8 atoms, 72 k-points, further k-points of its own for the field's response): 15 s on 16 vCPUs (AMD EPYC).", "Our DFT code, r²SCAN DFPT Γ-point phonons with their ground state (8 atoms, 288 k-points): 18 s on 16 vCPUs (AMD EPYC).", "pydefect, finite-size charge corrections, 28 runs: 2 to 3 s each on 4 vCPUs, summing to 72 s.", "Its runs, timed or not, include those on the perfect crystal, and the semilocal search for the defect's structures."]}}